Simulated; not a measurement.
{"formula": "C11H10N4O", "space_group": "Aea2", "property": "refractive index and optical absorption", "method": {"name": "r²SCAN+rVV10 by independent particles, moved to HSE06's gap, without excitons, local fields, phonons or spin–orbit coupling", "program": "dft", "known_error": "In our tests on three crystals of molecules or rare-gas atoms the refractive index was 6 to 9% too high, partly because their relaxed cells are denser than the measured ones."}, "notes": ["Local fields, which are strong in a molecule or a molecular ion, would lower the index most along its bonds, and can halve the birefringence, though they hardly changed a carbonate's.", "The onsets rest on HSE06's gap, which is too narrow in such crystals, and leave out excitons, which lower a real edge and so take back much of that error, or reverse it. In our two tests, that gap lay 0.3 and 0.4 eV above the measured edge of absorption.", "Coordinates of k are in the reciprocal axes of the conventional cell.", "The remaining notes are on the crystal's structure and ground state.", "In a crystal of molecules, the gap in r²SCAN+rVV10 was typically 35 to 45% narrower than by G₀W₀ in our tests."], "values": {"refractive_index_at_long_wavelengths": 1.86, "electronic_permittivity": 3.45, "refractive_index_at_589_nm": 1.92, "refractive_index_at_589_nm_by_polarisation": {"along a": 1.7, "along b": 2.08, "along c": 1.96}, "birefringence_at_long_wavelengths": 0.326, "birefringence_at_589_nm": 0.379, "abbe_number": 18, "onset_of_direct_absorption_at_1_per_μm_eV": 4.17, "onset_above_band_gap_eV": 0.02, "onset_of_direct_absorption_at_10_per_μm_eV": 4.22, "direct_absorption_at_589_nm_per_μm": 0, "efficiency_of_an_ideal_solar_cell_0.5_μm_thick_by_direct_absorption_percent": 0.0}, "structure": {"cell": {"a": 13.409, "b": 6.921, "c": 9.9}, "sites": [["C", "4a", 0, 0, 0], ["C", "8b", 0.0918, 0.1953, 0.4733], ["C", "8b", 0.0946, 0.1409, 0.6098], ["C", "8b", 0.1318, 0.066, 0.3792], ["C", "8b", 0.1698, 0.3502, 0.06], ["C", "8b", 0.1723, 0.3937, 0.9231], ["H", "8b", 0.0694, 0.3995, 0.3257], ["H", "8b", 0.0649, 0.2356, 0.6865], ["H", "8b", 0.128, 0.0994, 0.2725], ["H", "8b", 0.1992, 0.214, 0.0971], ["H", "8b", 0.204, 0.292, 0.8518], ["O", "4a", 0, 0, 0.1239], ["N", "8b", 0.0508, 0.3662, 0.4239], ["N", "8b", 0.1311, 0.4711, 0.1511]], "relaxed_in": "r²SCAN+rVV10", "starting_structure": "a measured one from the Crystallography Open Database"}, "ground_state": {"method": "r²SCAN+rVV10", "program": "dft", "energy_above_hull_meV_per_atom": 190, "magnetic_order": "none"}, "notes_on_the_results": {"notes": ["Every transition is moved up by 0.78 eV, which makes the least direct gap 4.17 eV, as in HSE06. The band gap in HSE06 is 4.14 eV, and without phonons nothing is absorbed between the two.", "The transition across r²SCAN+rVV10's least direct gap, at a point near k = (0, 0.18, 0.02), is allowed: its Kane energy 2|p|²/m is 1.36 eV, as a mean over polarisations (0.00 along a, 4.0 along b and 0.03 along c).", "Some polarisation reaches 1 per μm at 4.17 eV, and at 4.29 eV all of them do, a spread of 0.12 eV. By axis, it is first reached at 4.29 eV along a, 4.17 eV along b and 4.28 eV along c.", "Up to 11 eV, the mean ε₂, smoothed by 0.1 eV, has 6 peaks, of which the lowest in energy and the most prominent are 5.1 at 4.5 eV, 3.0 at 5.5 eV, 5.0 at 6.2 eV and 2.7 at 7.2 eV."]}, "run_times": {"this_property": ["HSE06 single point with band energies (52 atoms, 16 k-points, bands at 7 k-points): 44 s on 16 vCPUs (AMD EPYC).", "r²SCAN+rVV10 single point with independent-particle optics (52 atoms, 48 k-points, 24-point k-mesh for the optics, 198 bands, k·p interpolation between the k-points): 35 s on 16 vCPUs (AMD EPYC).", "r²SCAN+rVV10 single point with independent-particle optics (52 atoms, 48 k-points, 1 k-point for the optics, 71 empty bands): 31 s on 16 vCPUs (AMD EPYC).", "Together these used 29 vCPU-minutes."]}}